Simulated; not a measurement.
{"formula": "CaNiSn", "space_group": "Pnma", "property": "Bader charges", "method": {"name": "r²SCAN, with Bader's analysis of the density", "program": "our DFT code", "known_error": "In our tests on over 100 crystals, our DFT code's and VASP's mean charges of an element differed by 0.01 e in the median, and by about 0.3 e at most, in perchlorates, where our DFT code's match a calculation with all the electrons."}, "notes": ["A Bader charge is not an oxidation state: in a salt it's usually smaller, and in an alloy it also counts how the atoms share the space.", "Our own script averages the atoms' charges, and gives any maximum of the density on a bond between two like atoms of a non-metal or metalloid to those atoms.", "Electrons between the atoms, as in an electride, count as an atom's unless the density has a maximum there.", "The values leave out spin–orbit coupling."], "structure": {"cell": {"a": 7.351, "b": 4.52, "c": 7.513}, "sites": [["Ca", "4c", 0.0176, 0.25, 0.1879], ["Ni", "4c", 0.3133, 0.25, 0.9077], ["Sn", "4c", 0.1769, 0.25, 0.5856]], "relaxed_in": "r²SCAN", "starting_structure": "a calculated one from the Open Quantum Materials Database"}, "values": {"mean_charges_e": {"Ca": 1.35, "Ni": -0.77, "Sn": -0.58}, "mean_basin_volumes_Å3": {"Ca": 14.0, "Ni": 20.1, "Sn": 28.3}}, "ground_state": {"method": "r²SCAN", "program": "our DFT code", "energy_above_hull_meV_per_atom": 4, "magnetic_order": "none"}, "run_times": {"this_property": ["Our DFT code, r²SCAN single point with Bader charges (12 atoms, 350 k-points): 52 s on 4 vCPUs (AMD EPYC)."]}}